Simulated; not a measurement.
{"formula": "WFe4Rh", "space_group": "F-43m", "property": "orbital make-up of the electronic states", "method": {"name": "r²SCAN, with Löwdin's projections of the states", "program": "our DFT code", "known_error": "In our tests on 61 crystals, our DFT code and VASP agreed within 0.05 eV on a centre and 1 point on a share nine times in ten, but another choice of orbitals often changes a share by 10 to 60% of itself, and typically moves a centre by 0.1 eV, or by 0.3 for an early metal's d and 0.7 for a metal's p."}, "notes": ["Our DFT code projects the states on free atoms' orbitals, made orthogonal by Löwdin's method, and our own script averages over energy, so counts and shares are approximate.", "A shell's centre is the mean energy of the middle 80% of its filled states, over all its element's atoms, and its marks are the means around their 10% and 90% points. Its count includes its share of the bonds, so a formally empty shell has one too.", "Energies are from the Fermi level, and states are counted down to −12 eV, or −17 for W 5d. A shell may have gaps between its marks, so its centre is a mean and needn't be a level. Weight in a distant band can pull a mark far out, and the centre too.", "Densities of states are of both spins, and are converged to about 5%, except beside narrow peaks and in dips. Those at the Fermi level are averaged over about 0.1 eV, so beside a steep edge they take in its tail.", "The rest of the states lies in shells that aren't named, such as most elements' outer s, or in no orbital, as between the atoms. Most metals' empty p shells aren't projected on, so their neighbours' counts and shares take in part of that weight.", "These states are calculated without spin–orbit coupling, which would split W 5d.", "The remaining notes are on the crystal's structure and ground state.", "r²SCAN puts the magnetic metals Cr, Fe and Co too low in energy beside many of their compounds, so one that has been made can seem unstable, most of all where that element is among its competing phases.", "The magnetic orders were compared without spin–orbit coupling, which is strong on W, and can change which is lowest.", "r²SCAN can give a metal moments that are too large, or that the real one lacks, and can choose the wrong order."], "values": {"filled_shells": {"W 5d": {"electrons_per_atom": 5.0, "centre_eV": -2.92, "lower_mark_eV": -5.1, "upper_mark_eV": -0.6}, "Fe 3d": {"electrons_per_atom": 6.8, "centre_eV": -2.66, "lower_mark_eV": -4.9, "upper_mark_eV": -0.8}, "Rh 4d": {"electrons_per_atom": 8.3, "centre_eV": -2.85, "lower_mark_eV": -5.0, "upper_mark_eV": -0.8}}, "states_at_the_fermi_level_per_eV_per_atom": 0.61, "mean_states_per_eV_per_atom_in_ranges_from_the_fermi_level": {"−1.5 to 0 eV": 1.17, "−0.3 to 0 eV": 0.87, "0 to 0.3 eV": 0.74, "0 to 1.5 eV": 0.75}, "shares_at_the_fermi_level_percent": {"Fe 3d": 57, "W 5d": 21, "Rh 4d": 13, "the rest": 9}, "states_at_the_fermi_level_per_eV_per_atom_of_its_element": {"W 5d": 0.77, "Fe 3d": 0.52, "Rh 4d": 0.49}}, "structure": {"cell": {"a": 6.691}, "sites": [["W", "4a", 0, 0, 0], ["Fe", "16e", 0.6256, 0.6256, 0.6256], ["Rh", "4c", 0.25, 0.25, 0.25]], "relaxed_in": "r²SCAN", "starting_structure": "a calculated one from the Alexandria database"}, "ground_state": {"method": "r²SCAN", "program": "our DFT code", "energy_above_hull_meV_per_atom": 179, "magnetic_order": "ferrimagnetic"}, "notes_on_the_results": {"notes": ["Within 1.5 eV of the Fermi level the density of states, per eV and atom and averaged over about 0.1 eV, is highest (2.17) at −1.45 eV. Within 1.5 eV of the Fermi level it is lowest (0.55) at +0.60 eV."]}, "run_times": {"this_property": ["Our DFT code, r²SCAN single point with density of states (6 atoms, 9×9×9 k-mesh, 17×17×17 k-mesh for the density of states, spin-polarised): 74 s on 4 vCPUs (AMD EPYC)."]}}